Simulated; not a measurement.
{"formula": "BaCu2F8", "space_group": "P-1", "property": "electric field gradients and quadrupole couplings", "method": {"name": "r²SCAN", "program": "dft", "known_error": "In our tests on 74 crystals, none a known magnet or with a U, 83 quadrupole couplings lay typically 10% from the measured ones, but small ones can be far off, and in four salts with nearly degenerate d orbitals Fe's Mössbauer splittings were mostly 1.6 to 3 times too large."}, "notes": ["The gradients are for atoms at rest. Vzz is the tensor's principal value of largest size. A coupling is the size of eQVzz/h, for the isotope's tabulated quadrupole moment Q (Stone, IAEA, INDC(NDS)-0833, 2021). A site's number counts its element's sites in the structure's order.", "The gradients are those of the magnetic state, whose order, uneven filling of the orbitals or slight distortion can give a site a gradient or an asymmetry that the structure's symmetry forbids. Where it makes a site's atoms differ, the largest is given. An NQR line leaves out the hyperfine field of that order, which would split it.", "The remaining notes are on the crystal's structure and ground state.", "r²SCAN can choose the wrong magnetic order, or give one to a crystal that really has none."], "caution": "The crystal's structure or ground state is in some doubt; see the notes after the results.", "structure": {"cell": {"a": 4.654, "b": 6.188, "c": 5.861, "alpha": 75.57, "beta": 70.88, "gamma": 89.7}, "sites": [["Ba", "1a", 0, 0, 0], ["Cu", "2i", 0.4943, 0.492, 0.2539], ["F", "2i", 0.3964, 0.7887, 0.1985], ["F", "2i", 0.3857, 0.7926, 0.7049], ["F", "2i", 0.2279, 0.4198, 0.0862], ["F", "2i", 0.2287, 0.4171, 0.5974]], "relaxed_in": "r²SCAN", "starting_structure": "a calculated one from the Alexandria database"}, "values": {"sites": {"Ba": {"Vzz_1e21_V_per_m2": -17.6, "asymmetry": 0.05, "isotope": "137Ba", "quadrupole_coupling_size_MHz": 100, "highest_NQR_line_MHz": 50.2}, "Cu": {"Vzz_1e21_V_per_m2": -10.2, "asymmetry": 0.03, "Vzz_axis": "towards a neighbouring F", "isotope": "63Cu", "quadrupole_coupling_size_MHz": 54.2, "highest_NQR_line_MHz": 27.1}, "F1": {"Vzz_1e21_V_per_m2": 13.6, "asymmetry": 0.27}, "F2": {"Vzz_1e21_V_per_m2": 16.4, "asymmetry": 0.1}, "F3": {"Vzz_1e21_V_per_m2": -12.8, "asymmetry": 0.46}, "F4": {"Vzz_1e21_V_per_m2": -13.2, "asymmetry": 0.42}}}, "ground_state": {"method": "r²SCAN", "program": "dft", "energy_above_hull_meV_per_atom": 59, "magnetic_order": "ferromagnetic", "kind_of_order_is_decided_in_this_method": false}, "notes_on_the_results": {"notes": ["By Löwdin's projections, Cu's d orbitals hold 8.79 electrons, and dxy + dx²−y² − (dxz + dyz)/2 − dz² is −0.08, with z along the axis of Vzz. These counts move charge from anions to cations, so they compare only between sites with like neighbours, and to about 0.03 electron. A positive imbalance makes Vzz more positive, but uneven p orbitals, which aren't counted, often outweigh it.", "The remaining notes are on the crystal's structure and ground state.", "The crystal's relaxation moved far from the starting structure.", "The magnetic order is undecided, since the lowest states are too close to rank with confidence.", "The gap depends on the order: in r²SCAN and on the same k-points, another state, with opposed spins and no net moment, has a gap that is 0.05 eV wider.", "Without a U, the gap in r²SCAN of a compound with moments on an open d shell can be several times too narrow."]}, "run_times": {"this_property": ["r²SCAN single point with electric field gradients (11 atoms, 288 k-points, spin-polarised): 21 s on 16 vCPUs (AMD EPYC).", "r²SCAN single point (11 atoms, 288 k-points, spin-polarised): 24 s on 16 vCPUs (AMD EPYC).", "Together these used 12 vCPU-minutes."]}}